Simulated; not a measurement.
{"series": "Core levels after adsorption of AlCl3 on bare silicides and aluminides", "what_changes": "the compound", "about": "These values are gathered from the members' own records, and the series may have further members that aren't given here. A pair of members is compared in the methods that have both. The methods disagree on it if two put it in opposite orders, each by more than any stated margin, and it's otherwise too close to tell if one is within that margin. Signs are counted likewise. A percentage is null where the mean size is within the margin. Agreement between methods doesn't show that they're right.", "quantities": [{"quantity": "Al 2p3/2 binding energy from the Fermi level, in eV", "methods_and_checks": ["Plane-wave PAW DFT in VASP 6.6.1, as the difference of total energies with and without a core hole, corrected on a surface for the hole's periodic images. Each functional takes the same structure, which r²SCAN+rVV10 in our DFT code relaxed, mostly from a learned potential's proposal. Each element's binding energies are tied to one measured line, so the functionals' agreement on their size shows little, and it's their changes between members that test them. The runs have a frozen core, and on our test molecules r²SCAN's 2p shifts of Al, Si, P and S were on average 6 to 7% larger than all-electron PySCF's, by up to 0.6 eV, and some metals' were off by as large a share or more. A small shift whose initial- and final-state parts nearly cancel can be off by a larger one. A member with unlike atoms of an element gives the sort that its note names. Unless the quantity names an element, that atom can be of another element from one member to the next, as the one that binds comes first. Outside metals each face has its own zero, its vacuum level, so a change of binding energy between faces includes that of their potentials, and spectra wouldn't show it as it stands. Members can differ in their site and coverage, and their own records have the known errors."], "members": [{"member": "bare C54-TiSi₂(001)", "note": "2p3/2 of Al in AlCl3, bonded to 3 Cl, and to 2 Si and 2 Ti of the surface; its sort is unchecked against measurements", "r²SCAN": 74.37, "RPBE": 74.28, "PBEsol": 74.23}, {"member": "bare CoSi₂(111), ending in a Si–Co–Si trilayer", "note": "2p3/2 of Al in AlCl3, bonded to 3 Cl, and to Co of the surface; its sort is unchecked against measurements", "r²SCAN": 74.14, "RPBE": 74.08, "PBEsol": 74.02}, {"member": "bare NiSi(010), in the setting Pnma, whose b is the shortest axis", "note": "2p3/2 of Al in AlCl3, bonded to 3 Cl, and to Si of the surface; its sort is unchecked against measurements", "r²SCAN": 74.15, "RPBE": 74.07, "PBEsol": 73.99}, {"member": "bare NiAl(110)", "note": "2p3/2 of Al in AlCl3, bonded to 3 Cl, and to Ni of the surface; its sort is unchecked against measurements", "r²SCAN": 73.94, "RPBE": 73.88, "PBEsol": 73.82}, {"member": "bare RuAl(110)", "note": "2p3/2 of Al in AlCl3, bonded to 3 Cl, and to 2 Ru and Al of the surface; its sort is unchecked against measurements", "r²SCAN": 73.93, "RPBE": 73.87, "PBEsol": 73.79}], "agreement": {"margin": 0.1, "all methods": {"on_each_member's_sign": {"agree": 5, "disagree": 0}, "on_each_pair's_order": {"agree": 8, "disagree": 0, "too_close_to_tell": 2}}, "RPBE against r²SCAN": {"on_each_member's_sign": {"agree": 5, "disagree": 0}, "on_each_pair's_order": {"agree": 8, "disagree": 0, "too_close_to_tell": 2}, "mean_difference": -0.07, "mean_absolute_difference_as_percent_of_the_mean_size": 0.1, "mean_absolute_difference_in_changes_between_members_as_percent_of_their_mean_size": 7.3}, "PBEsol against r²SCAN": {"on_each_member's_sign": {"agree": 5, "disagree": 0}, "on_each_pair's_order": {"agree": 8, "disagree": 0, "too_close_to_tell": 2}, "mean_difference": -0.136, "mean_absolute_difference_as_percent_of_the_mean_size": 0.2, "mean_absolute_difference_in_changes_between_members_as_percent_of_their_mean_size": 9.2}}}, {"quantity": "shift from free AlCl3's Al bonded to 3 Cl, in eV", "methods_and_checks": ["Plane-wave PAW DFT in VASP 6.6.1, as the difference of total energies with and without a core hole, corrected on a surface for the hole's periodic images. Each functional takes the same structure, which r²SCAN+rVV10 in our DFT code relaxed, mostly from a learned potential's proposal. Each element's binding energies are tied to one measured line, so the functionals' agreement on their size shows little, and it's their changes between members that test them. The runs have a frozen core, and on our test molecules r²SCAN's 2p shifts of Al, Si, P and S were on average 6 to 7% larger than all-electron PySCF's, by up to 0.6 eV, and some metals' were off by as large a share or more. A small shift whose initial- and final-state parts nearly cancel can be off by a larger one. A member with unlike atoms of an element gives the sort that its note names. Unless the quantity names an element, that atom can be of another element from one member to the next, as the one that binds comes first. Outside metals each face has its own zero, its vacuum level, so a change of binding energy between faces includes that of their potentials, and spectra wouldn't show it as it stands. Members can differ in their site and coverage, and their own records have the known errors."], "members": [{"member": "bare C54-TiSi₂(001)", "note": "2p3/2 of Al in AlCl3, bonded to 3 Cl, and to 2 Si and 2 Ti of the surface; counted from free AlCl3's Al bonded to 3 Cl; its sort is unchecked against measurements", "r²SCAN": -4.51, "RPBE": -4.45, "PBEsol": -4.34}, {"member": "bare CoSi₂(111), ending in a Si–Co–Si trilayer", "note": "2p3/2 of Al in AlCl3, bonded to 3 Cl, and to Co of the surface; counted from free AlCl3's Al bonded to 3 Cl; its sort is unchecked against measurements", "r²SCAN": -3.21, "RPBE": -3.25, "PBEsol": -3.19}, {"member": "bare NiSi(010), in the setting Pnma, whose b is the shortest axis", "note": "2p3/2 of Al in AlCl3, bonded to 3 Cl, and to Si of the surface; counted from free AlCl3's Al bonded to 3 Cl; its sort is unchecked against measurements", "r²SCAN": -3.77, "RPBE": -3.79, "PBEsol": -3.68}, {"member": "bare NiAl(110)", "note": "2p3/2 of Al in AlCl3, bonded to 3 Cl, and to Ni of the surface; counted from free AlCl3's Al bonded to 3 Cl; its sort is unchecked against measurements", "r²SCAN": -3.87, "RPBE": -3.89, "PBEsol": -3.78}, {"member": "bare RuAl(110)", "note": "2p3/2 of Al in AlCl3, bonded to 3 Cl, and to 2 Ru and Al of the surface; counted from free AlCl3's Al bonded to 3 Cl; its sort is unchecked against measurements", "r²SCAN": -3.97, "RPBE": -3.94, "PBEsol": -3.81}], "agreement": {"margin": 0.1, "all methods": {"on_each_member's_sign": {"agree": 5, "disagree": 0}, "on_each_pair's_order": {"agree": 8, "disagree": 0, "too_close_to_tell": 2}}, "RPBE against r²SCAN": {"on_each_member's_sign": {"agree": 5, "disagree": 0}, "on_each_pair's_order": {"agree": 8, "disagree": 0, "too_close_to_tell": 2}, "mean_difference": 0.002, "mean_absolute_difference_as_percent_of_the_mean_size": 0.9, "mean_absolute_difference_in_changes_between_members_as_percent_of_their_mean_size": 8.9}, "PBEsol against r²SCAN": {"on_each_member's_sign": {"agree": 5, "disagree": 0}, "on_each_pair's_order": {"agree": 8, "disagree": 0, "too_close_to_tell": 2}, "mean_difference": 0.106, "mean_absolute_difference_as_percent_of_the_mean_size": 2.7, "mean_absolute_difference_in_changes_between_members_as_percent_of_their_mean_size": 13.2}}}, {"quantity": "Cl 2p3/2 binding energy from the Fermi level, in eV", "methods_and_checks": ["Plane-wave PAW DFT in VASP 6.6.1, as the difference of total energies with and without a core hole, corrected on a surface for the hole's periodic images. Each functional takes the same structure, which r²SCAN+rVV10 in our DFT code relaxed, mostly from a learned potential's proposal. Each element's binding energies are tied to one measured line, so the functionals' agreement on their size shows little, and it's their changes between members that test them. The runs have a frozen core, and on our test molecules r²SCAN's 2p shifts of Al, Si, P and S were on average 6 to 7% larger than all-electron PySCF's, by up to 0.6 eV, and some metals' were off by as large a share or more. A small shift whose initial- and final-state parts nearly cancel can be off by a larger one. A member with unlike atoms of an element gives the sort that its note names. Unless the quantity names an element, that atom can be of another element from one member to the next, as the one that binds comes first. Outside metals each face has its own zero, its vacuum level, so a change of binding energy between faces includes that of their potentials, and spectra wouldn't show it as it stands. Members can differ in their site and coverage, and their own records have the known errors."], "members": [{"member": "bare C54-TiSi₂(001)", "note": "2p3/2 of Cl in AlCl3, bonded to Al, and to Ti of the surface; its sort is unchecked against measurements", "r²SCAN": 199.28, "RPBE": 199.25, "PBEsol": 199.3}, {"member": "bare CoSi₂(111), ending in a Si–Co–Si trilayer", "note": "2p3/2 of Cl in AlCl3, bonded to Al, and to Si of the surface; its sort is unchecked against measurements", "r²SCAN": 199.03, "RPBE": 199.03, "PBEsol": 199.06}, {"member": "bare NiSi(010), in the setting Pnma, whose b is the shortest axis", "note": "2p3/2 of Cl in AlCl3, bonded to Al, and to Si of the surface; its sort is unchecked against measurements", "r²SCAN": 199.52, "RPBE": 199.47, "PBEsol": 199.49}, {"member": "bare NiAl(110)", "note": "2p3/2 of Cl in AlCl3, bonded to Al, and to Al of the surface; its sort is unchecked against measurements", "r²SCAN": 198.91, "RPBE": 198.92, "PBEsol": 198.94}, {"member": "bare RuAl(110)", "note": "2p3/2 of Cl in AlCl3, bonded to Al, and to Ru of the surface; its sort is unchecked against measurements", "r²SCAN": 198.86, "RPBE": 198.89, "PBEsol": 198.92}], "agreement": {"margin": 0.1, "all methods": {"on_each_member's_sign": {"agree": 5, "disagree": 0}, "on_each_pair's_order": {"agree": 9, "disagree": 0, "too_close_to_tell": 1}}, "RPBE against r²SCAN": {"on_each_member's_sign": {"agree": 5, "disagree": 0}, "on_each_pair's_order": {"agree": 9, "disagree": 0, "too_close_to_tell": 1}, "mean_difference": -0.008, "mean_absolute_difference_as_percent_of_the_mean_size": 0.0, "mean_absolute_difference_in_changes_between_members_as_percent_of_their_mean_size": 11.8}, "PBEsol against r²SCAN": {"on_each_member's_sign": {"agree": 5, "disagree": 0}, "on_each_pair's_order": {"agree": 9, "disagree": 0, "too_close_to_tell": 1}, "mean_difference": 0.022, "mean_absolute_difference_as_percent_of_the_mean_size": 0.0, "mean_absolute_difference_in_changes_between_members_as_percent_of_their_mean_size": 11.2}}}, {"quantity": "shift from free AlCl3's Cl bonded to Al, in eV", "methods_and_checks": ["Plane-wave PAW DFT in VASP 6.6.1, as the difference of total energies with and without a core hole, corrected on a surface for the hole's periodic images. Each functional takes the same structure, which r²SCAN+rVV10 in our DFT code relaxed, mostly from a learned potential's proposal. Each element's binding energies are tied to one measured line, so the functionals' agreement on their size shows little, and it's their changes between members that test them. The runs have a frozen core, and on our test molecules r²SCAN's 2p shifts of Al, Si, P and S were on average 6 to 7% larger than all-electron PySCF's, by up to 0.6 eV, and some metals' were off by as large a share or more. A small shift whose initial- and final-state parts nearly cancel can be off by a larger one. A member with unlike atoms of an element gives the sort that its note names. Unless the quantity names an element, that atom can be of another element from one member to the next, as the one that binds comes first. Outside metals each face has its own zero, its vacuum level, so a change of binding energy between faces includes that of their potentials, and spectra wouldn't show it as it stands. Members can differ in their site and coverage, and their own records have the known errors."], "members": [{"member": "bare C54-TiSi₂(001)", "note": "2p3/2 of Cl in AlCl3, bonded to Al, and to Ti of the surface; counted from free AlCl3's Cl bonded to Al; its sort is unchecked against measurements", "r²SCAN": -3.39, "RPBE": -3.43, "PBEsol": -3.3}, {"member": "bare CoSi₂(111), ending in a Si–Co–Si trilayer", "note": "2p3/2 of Cl in AlCl3, bonded to Al, and to Si of the surface; counted from free AlCl3's Cl bonded to Al; its sort is unchecked against measurements", "r²SCAN": -2.11, "RPBE": -2.25, "PBEsol": -2.18}, {"member": "bare NiSi(010), in the setting Pnma, whose b is the shortest axis", "note": "2p3/2 of Cl in AlCl3, bonded to Al, and to Si of the surface; counted from free AlCl3's Cl bonded to Al; its sort is unchecked against measurements", "r²SCAN": -2.19, "RPBE": -2.33, "PBEsol": -2.22}, {"member": "bare NiAl(110)", "note": "2p3/2 of Cl in AlCl3, bonded to Al, and to Al of the surface; counted from free AlCl3's Cl bonded to Al; its sort is unchecked against measurements", "r²SCAN": -2.7, "RPBE": -2.8, "PBEsol": -2.69}, {"member": "bare RuAl(110)", "note": "2p3/2 of Cl in AlCl3, bonded to Al, and to Ru of the surface; counted from free AlCl3's Cl bonded to Al; its sort is unchecked against measurements", "r²SCAN": -2.82, "RPBE": -2.87, "PBEsol": -2.73}], "agreement": {"margin": 0.1, "all methods": {"on_each_member's_sign": {"agree": 5, "disagree": 0}, "on_each_pair's_order": {"agree": 8, "disagree": 0, "too_close_to_tell": 2}}, "RPBE against r²SCAN": {"on_each_member's_sign": {"agree": 5, "disagree": 0}, "on_each_pair's_order": {"agree": 8, "disagree": 0, "too_close_to_tell": 2}, "mean_difference": -0.094, "mean_absolute_difference_as_percent_of_the_mean_size": 3.6, "mean_absolute_difference_in_changes_between_members_as_percent_of_their_mean_size": 9.1}, "PBEsol against r²SCAN": {"on_each_member's_sign": {"agree": 5, "disagree": 0}, "on_each_pair's_order": {"agree": 8, "disagree": 0, "too_close_to_tell": 2}, "mean_difference": 0.018, "mean_absolute_difference_as_percent_of_the_mean_size": 2.2, "mean_absolute_difference_in_changes_between_members_as_percent_of_their_mean_size": 13.8}}}, {"quantity": "shift from the substrate's own line, of a surface atom that the species has changed, in eV", "methods_and_checks": ["Plane-wave PAW DFT in VASP 6.6.1, as the difference of total energies with and without a core hole, corrected on a surface for the hole's periodic images. Each functional takes the same structure, which r²SCAN+rVV10 in our DFT code relaxed, mostly from a learned potential's proposal. Each element's binding energies are tied to one measured line, so the functionals' agreement on their size shows little, and it's their changes between members that test them. The runs have a frozen core, and on our test molecules r²SCAN's 2p shifts of Al, Si, P and S were on average 6 to 7% larger than all-electron PySCF's, by up to 0.6 eV, and some metals' were off by as large a share or more. A small shift whose initial- and final-state parts nearly cancel can be off by a larger one. A member with unlike atoms of an element gives the sort that its note names. Unless the quantity names an element, that atom can be of another element from one member to the next, as the one that binds comes first. Outside metals each face has its own zero, its vacuum level, so a change of binding energy between faces includes that of their potentials, and spectra wouldn't show it as it stands. Members can differ in their site and coverage, and their own records have the known errors."], "members": [{"member": "bare C54-TiSi₂(001)", "note": "2p3/2 of surface Ti bonded to 7 Si, and to Cl and Al of the species; its sort is unchecked against measurements", "r²SCAN": 0.64, "RPBE": 0.58, "PBEsol": 0.59}, {"member": "bare CoSi₂(111), ending in a Si–Co–Si trilayer", "note": "2p3/2 of surface Co bonded to 7 Si, and to Al of the species; its sort is unchecked against measurements", "r²SCAN": 0.2, "RPBE": 0.17, "PBEsol": 0.16}, {"member": "bare NiSi(010), in the setting Pnma, whose b is the shortest axis", "note": "2p3/2 of surface Ni bonded to 4 Si, and to Cl of the species; its sort is unchecked against measurements", "r²SCAN": -0.84, "RPBE": -0.83, "PBEsol": -0.81}, {"member": "bare NiAl(110)", "note": "2p3/2 of surface Ni bonded to 6 Al and 4 Ni, and to Al of the species; its sort is unchecked against measurements", "r²SCAN": 0.37, "RPBE": 0.32, "PBEsol": 0.3}, {"member": "bare RuAl(110)", "note": "3d5/2 of surface Ru bonded to 6 Al and 4 Ru, and to Cl and Al of the species; its sort is unchecked against measurements", "r²SCAN": 0.14, "RPBE": 0.12, "PBEsol": 0.13}], "agreement": {"margin": 0.1, "all methods": {"on_each_member's_sign": {"agree": 5, "disagree": 0}, "on_each_pair's_order": {"agree": 9, "disagree": 0, "too_close_to_tell": 1}}, "RPBE against r²SCAN": {"on_each_member's_sign": {"agree": 5, "disagree": 0}, "on_each_pair's_order": {"agree": 9, "disagree": 0, "too_close_to_tell": 1}, "mean_difference": -0.03, "mean_absolute_difference_as_percent_of_the_mean_size": 7.8, "mean_absolute_difference_in_changes_between_members_as_percent_of_their_mean_size": 5.3}, "PBEsol against r²SCAN": {"on_each_member's_sign": {"agree": 5, "disagree": 0}, "on_each_pair's_order": {"agree": 9, "disagree": 0, "too_close_to_tell": 1}, "mean_difference": -0.028, "mean_absolute_difference_as_percent_of_the_mean_size": 9.1, "mean_absolute_difference_in_changes_between_members_as_percent_of_their_mean_size": 7.5}}}]}